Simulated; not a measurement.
{"formula": "Ba5SrSb4", "space_group": "C2/m", "property": "relaxed structure and formation energy", "method": {"name": "r²SCAN+rVV10", "program": "dft"}, "notes": ["A learned potential took the relaxation's first steps, and DFT finished it. No distortion of lower symmetry was looked for, except any that an order of spins or orbitals brings, so the crystal may be unstable against one.", "The values with spin–orbit coupling rest on a further run, with no atom moved. All the others leave it out.", "The hull is built from a list of measured and predicted phases of these elements, in the same method. Most of those were relaxed by a learned potential and then loosely by DFT, which in a few left the potential's cell as it was.", "A label such as Ba1 counts that element's sites, in the structure's order.", "The formation energy is relative to bcc Ba, fcc Sr (ferromagnetic in r²SCAN+rVV10, unlike the real metal; the moments lower that metal by about 8 meV per Sr atom) and rhombohedral Sb.", "Our list of phases has no other structure of this formula, so none was compared."], "caution": "Some of these results are doubtful; see the notes after them.", "structure": {"cell": {"a": 17.918, "b": 5.682, "c": 8.503, "beta": 89.8}, "sites": [["Ba", "2a", 0, 0, 0], ["Ba", "4i", 0.3417, 0, 0.9847], ["Ba", "4i", 0.3415, 0, 0.5191], ["Sr", "2c", 0, 0, 0.5], ["Sb", "4i", 0.1852, 0, 0.2495], ["Sb", "4i", 0.4843, 0, 0.2553]], "relaxed_in": "r²SCAN+rVV10", "before_relaxation": {"source": "a calculated one from the Alexandria database", "space_group": "C2/m", "cell": {"a": 18.265, "b": 5.72, "c": 8.572, "beta": 90.11}, "sites": [["Ba", "2a", 0, 0, 0], ["Ba", "4i", 0.3411, 0, 0.9867], ["Ba", "4i", 0.342, 0, 0.5177], ["Sr", "2c", 0, 0, 0.5], ["Sb", "4i", 0.1851, 0, 0.2493], ["Sb", "4i", 0.4846, 0, 0.2556]]}}, "values": {"formation_energy_eV_per_atom": -1.214, "energy_above_hull_meV_per_atom": 78, "cohesive_energy_eV_per_atom": 3.64, "band_gap_eV": 0.0, "states_at_fermi_level_per_eV_per_atom": 0.04, "unenhanced_sommerfeld_coefficient_mJ_per_K2_per_mol_of_atoms": 0.1, "density_g_per_cm3": 4.84, "volume_Å3_per_atom": 43.28, "magnetic_order": "none", "formation_energy_with_spin_orbit_eV_per_atom": -1.217, "band_gap_with_spin_orbit_eV": 0.0, "states_at_fermi_level_with_spin_orbit_per_eV_per_atom": 0.05, "dimensions_of_bonding": 3, "is_polar": false, "nearest_neighbours_Å": {"Ba–Sb": 3.4, "Sr–Sb": 3.53}, "neighbours": {"Ba1": "6 Sb (4 at 3.59 and 2 at 3.94 Å), 4 Ba at 4.02 Å and 2 Sr at 4.25 Å", "Ba2": "5 Sb at 3.44 to 3.72 Å and 5 Ba (1 at 3.96, 2 at 4.02 and 2 at 4.35 Å)", "Ba3": "5 Sb at 3.40 to 3.67 Å, 3 Ba (1 at 3.96 and 2 at 4.35 Å) and 2 Sr at 4.02 Å", "Sr": "6 Sb (4 at 3.53 and 2 at 3.94 Å) and 6 Ba (4 at 4.02 and 2 at 4.25 Å)", "Sb1": "7 Ba at 3.49 to 3.94 Å and 1 Sr at 3.94 Å", "Sb2": "6 Ba at 3.40 to 3.72 Å and 2 Sr at 3.53 Å"}, "lowest_mixture_of_other_formulas": [{"formula": "Ba3Sb2", "space_group": "Pnma", "share_of_atoms": 0.833, "formation_energy_eV_per_atom": -1.299, "structure_is_from": "our own calculations"}, {"formula": "Sr3Sb2", "space_group": "Pnma", "share_of_atoms": 0.167, "formation_energy_eV_per_atom": -1.257, "structure_is_by_analogy": true}], "energy_above_that_mixture_meV_per_atom": 78}, "notes_on_the_results": {"notes": ["The states at the Fermi level are averaged over about 0.1 eV. Its bands overlap so little that this average may be what gives it most of them, so they and the Sommerfeld coefficient are only rough.", "No moments survive from a start with parallel spins.", "Any gap is under 0.05 eV, as the valence and conduction bands touch or nearly do. They are at most 0.01 eV apart.", "With spin–orbit coupling it has no gap, as the valence and conduction bands touch. Without it there is none, as they touch.", "Its bands, in r²SCAN+rVV10, touch or overlap only slightly, and that functional can close a real gap."], "on_the_method": {"known_error": "On compounds with a large volume per atom in our tests, it missed measured formation enthalpies by 0.06 eV per atom and volumes by 1.7% on average. Its competing phases and elements may have used any of our builds. Put on one zero, their energies agreed within 0.13 meV per atom in nine of ten, but about one magnetic run in fifty ended in another state."}}, "run_times": {"relaxation_and_ground_state": ["The learned potential PET-MAD, first guess at the structure, which DFT may not use (10 atoms): 21 s on 4 vCPUs (AMD EPYC).", "r²SCAN+rVV10 single point, 2 runs (10 atoms): 14 s (72 k-points, light settings) and 19 s (24 k-points, spin-polarised) on 4 vCPUs (AMD EPYC).", "r²SCAN+rVV10 single point (10 atoms, 72 k-points, spin-polarised, light settings): 10 s on 16 vCPUs (AMD EPYC).", "r²SCAN+rVV10 relaxation, 2 runs (10 atoms): 15 s (192 k-points, 2 steps) and 20 s (120 k-points, 6 steps) on 16 vCPUs (AMD EPYC).", "r²SCAN+rVV10 single point with band energies, 2 runs (10 atoms, 120 k-points): 10 s (bands at 29 k-points) and 22 s (bands at 158 k-points) on 16 vCPUs (AMD EPYC).", "r²SCAN+rVV10 single point with density of states (10 atoms, 50 k-points, 400-point k-mesh for the density of states): 21 s on 16 vCPUs (AMD EPYC).", "r²SCAN+rVV10+SOC single point with density of states (10 atoms, 50 k-points, 400-point k-mesh for the density of states): 3.0 min on 16 vCPUs (AMD EPYC).", "r²SCAN+rVV10+SOC single point with band energies (10 atoms, 50 k-points, bands at 13 k-points): 19 s on 16 vCPUs (AMD EPYC).", "Together these used 82 vCPU-minutes."]}}